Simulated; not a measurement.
{"material": "amorphous Hf₅₀W₂₇La₂₃ oxide", "nominal_atomic_percent": {"Hf": 15.85, "La": 7.29, "O": 68.3, "W": 8.56}, "how_its_cells_were_made": "The learned potential PET-MAD-S 1.6 cooled 6 melts of about 101 atoms (starting temperature 4200 to 4500 K) at 93 to 99 K/ps, with its pressure corrected to DFT's, to 45% of their starting temperature, and then to 300 K in a few ps. VASP, in r²SCAN+rVV10 without spin, then relaxed each glass's atoms and volume at 0 K. Springs kept the hot anions from pairing. So fast a quench leaves more disorder than a real glass has, and the composition may really crystallise or unmix.", "cell": "Number 1 of 6. One cell's values scatter about the glass's.", "atoms_in_the_cell": {"Hf": 16, "La": 8, "O": 71, "W": 9}, "structure": {"method": "A learned potential's quench, last relaxed in r²SCAN+rVV10 by our DFT code.", "cubic_cell_side_angstrom": 11.147, "positions_angstrom": {"Hf": [[0.4, 8.97, 10.24], [11.14, 1.16, 9.86], [10.24, 4.05, 8.93], [2.46, 3.3, 9.01], [1.66, 6.39, 8.79], [2.75, 7.83, 0.72], [6.69, 5.27, 3.2], [2.73, 4.21, 2.94], [0.49, 5.31, 0.66], [6.12, 8.04, 1.47], [1.34, 5.3, 5.87], [4.36, 5.04, 6.4], [8.65, 6.38, 11.05], [7.67, 10.22, 3.19], [7.06, 1.9, 1.58], [3.95, 7.02, 3.69]], "La": [[5.05, 7.89, 8.99], [4.27, 10.98, 3.02], [2.49, 1.87, 5.67], [10.19, 3.92, 3.7], [9.83, 7.37, 6.92], [5.19, 4.63, 10.9], [10.01, 7.72, 3.28], [7.32, 1.94, 8.76]], "O": [[4.6, 3.01, 6.27], [9.02, 6.05, 8.87], [6.85, 6.06, 9.79], [3.78, 2.73, 3.68], [2.17, 10.84, 4.35], [2.11, 6.31, 1.96], [1.08, 10.65, 9.23], [8.78, 0.18, 4.68], [11.03, 8.92, 5.38], [5.79, 4.59, 4.95], [10.13, 6.28, 1.5], [7.3, 10.99, 9.94], [9.12, 0.67, 7.47], [8.52, 5.53, 3.71], [2.52, 3.93, 7.07], [11.06, 0.97, 0.81], [9.04, 2.39, 2.24], [4.9, 7.15, 5.54], [4.67, 0.89, 5.14], [4.68, 7.3, 0.1], [7.09, 2.22, 5.78], [3.34, 5.24, 9.41], [9.82, 4.73, 10.83], [9.99, 2.71, 5.79], [6.44, 0.92, 3.41], [4.14, 2.63, 9.94], [1.73, 2.02, 10.54], [1.41, 9.26, 0.79], [0.99, 4.6, 9.87], [0.84, 3.96, 2.04], [8.28, 8.33, 4.97], [9.66, 8.15, 10.78], [4.5, 5.42, 2.53], [8.53, 3.9, 7.77], [6.47, 3.28, 2.96], [0.49, 2.56, 8.39], [10.96, 6.15, 4.95], [8.26, 0.21, 1.57], [0.33, 7.95, 8.48], [10.0, 10.51, 10.25], [11.02, 1.44, 3.64], [6.06, 9.95, 1.89], [2.77, 8.58, 9.61], [6.02, 9.64, 4.58], [3.08, 5.44, 4.69], [0.39, 0.26, 6.11], [10.02, 10.16, 2.77], [4.64, 10.12, 8.32], [2.64, 6.49, 7.03], [6.9, 2.93, 11.06], [2.5, 0.91, 1.74], [8.59, 9.03, 8.36], [1.31, 3.72, 4.6], [6.16, 3.91, 8.49], [2.89, 1.15, 8.08], [8.04, 8.45, 2.25], [2.4, 8.18, 4.64], [3.31, 3.51, 1.05], [1.17, 6.97, 10.77], [0.19, 5.41, 7.59], [9.49, 2.29, 9.75], [7.14, 8.4, 10.76], [7.64, 6.32, 6.58], [3.49, 0.03, 10.49], [7.07, 5.99, 1.22], [6.04, 7.25, 3.44], [6.45, 8.73, 7.11], [5.49, 6.04, 7.69], [3.94, 8.49, 2.29], [5.04, 1.33, 1.11], [2.36, 9.75, 7.03]], "W": [[5.7, 2.42, 4.76], [3.37, 1.75, 0.45], [9.87, 0.95, 5.91], [7.31, 5.32, 8.1], [8.39, 9.58, 9.99], [3.03, 10.66, 8.83], [6.51, 8.17, 5.48], [1.57, 9.56, 5.44], [10.1, 0.78, 2.26]]}}, "density": {"method": "The volume that VASP's r²SCAN+rVV10 gave after the learned potential's quench.", "known_error": "It was 4% from the measured density (root mean square) in 45 oxide glasses and dense films.", "g_per_cm3": 8.1}, "thermal_conductivity": {"method": "Calculated by the harmonic theory of Allen and Feldman, in r²SCAN+rVV10 without spin, by our plane-wave PAW DFT code. That relaxed the cell's atoms again at its volume, to 0.003 eV/Å, and found its force constants by perturbation theory, at 500 eV and Γ. They were interpolated to 4×4×4 wavevectors, with the long-ranged forces of the Born charges. A mode's diffusivity sums its couplings to the others by the heat flux, and we gave that sum's delta function a Gaussian's standard deviation of 1 meV, which is four spacings of the lower half of the modes. The modes have Bose–Einstein statistics, and the structure is frozen at every temperature. Anharmonicity, the long free paths of sound waves, any electrons' heat and a film's interfaces are left out.", "known_error": "It usually reads low, and it failed its check on films. For about 55 bulk oxide glasses at room temperature, it gave a median 0.8 of the measured value, and 0.65 to 1.1 for eight in ten. About a quarter of those were measured as diffusivities, which we multiplied by our own heat capacities. For 19 oxide and nitride films the median was 0.8 too, but that range was 0.5 to 1.6, and it predicted the changes between one laboratory's films no better than assuming none. In–Zn and In–Ga–Zn oxides read 0.45 to 0.75, and no oxide of Hf or Zr could be checked. Other temperatures are nearly unchecked, and the cold values can be much lower still, as Si₃N₄'s was at 100 K.", "cautions": ["Some of these results are doubtful; see the notes after them."], "at_300_k_w_per_m_k": 0.704, "along_x_y_and_z_at_300_k_w_per_m_k": [0.686, 0.698, 0.729], "by_temperature_w_per_m_k": {"100 K": 0.377, "150 K": 0.502, "200 K": 0.593, "250 K": 0.658, "300 K": 0.704, "400 K": 0.762, "500 K": 0.795, "600 K": 0.815}, "notes_on_the_results": {"cautions": ["In this cell, some interpolated modes away from Γ are imaginary, and are left out."]}}, "dielectric_response": {"method": "Perturbation theory in r²SCAN+rVV10 by our DFT code, on a shifted 2×2×2 mesh, with the ions' part from the harmonic modes at Γ. One soft mode can dominate that part in a cell.", "known_error": "These weren't themselves checked against measurements. In 356 oxide cells both constants were a median 2% above those of a method in VASP, whose static constant erred by about 25% against measured oxides. That one was 1.6 to 1.8 times too high for five of nine films with much La or Zr, and only 0.4 to 0.6 of the four highest measured constants, those of Nb₂O₅, SrTa₂O₆, LaLuO₃ and a bismuth borate.", "electronic_dielectric_constant": 4.33, "static_dielectric_constant": 20.3, "mean_born_charges_e": {"Hf": 4.93, "La": 4.44, "O": -2.33, "W": 5.65}}, "run_times": ["r²SCAN+rVV10 relaxation, perturbation theory with a field and Allen–Feldman sums in our DFT code (104 atoms): 900 s on 16 vCPUs (AMD EPYC)."]}